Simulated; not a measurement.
{"formula": "PdAu3", "space_group": "Pmmn", "property": "relaxed structure and formation energy", "method": {"name": "r²SCAN", "program": "dft", "known_error": "On alloys and other crystals with few anions or none in our tests, it missed measured formation enthalpies by 0.05 eV per atom and volumes by 1.5% on average. Its competing phases and elements may have used any of our builds. Put on one zero, their energies agreed within 0.13 meV per atom in nine of ten, but about one magnetic run in fifty ended in another state."}, "notes": ["A learned potential took the relaxation's first steps, and DFT finished it. No distortion of lower symmetry was looked for, except any that an order of spins or orbitals brings, so the crystal may be unstable against one.", "The values with spin–orbit coupling rest on a further run, with no atom moved. All the others leave it out.", "The hull is built from a list of measured and predicted phases of these elements, in the same method. Most of those were relaxed by a learned potential and then loosely by DFT, which in a few left the potential's cell as it was.", "In our tests the cohesive energies of 22 transition metals missed by 0.4 eV per atom on average, and a compound carries its elements' errors in proportion.", "The states at the Fermi level are averaged over about 0.1 eV.", "A label such as Au1 counts that element's sites, in the structure's order.", "The formation energy is relative to fcc Pd (ferromagnetic in r²SCAN, unlike the real metal; the moments lower that metal by about 10 meV per Pd atom) and fcc Au."], "structure": {"origin_choice": 2, "cell": {"a": 4.781, "b": 5.727, "c": 4.926}, "sites": [["Pd", "2a", 0.25, 0.25, 0.1693], ["Au", "2b", 0.25, 0.75, 0.1648], ["Au", "4e", 0.25, 0.5003, 0.6696]], "relaxed_in": "r²SCAN", "before_relaxation": {"source": "a calculated one from the Open Quantum Materials Database", "space_group": "Pmmn", "origin_choice": 2, "cell": {"a": 4.819, "b": 5.805, "c": 4.965}, "sites": [["Pd", "2a", 0.25, 0.25, 0.1696], ["Au", "2b", 0.25, 0.75, 0.1653], ["Au", "4e", 0.25, 0.5003, 0.6698]]}}, "values": {"formation_energy_eV_per_atom": -0.081, "energy_above_hull_meV_per_atom": 13, "cohesive_energy_eV_per_atom": 3.67, "band_gap_eV": 0.0, "states_at_fermi_level_per_eV_per_atom": 0.28, "unenhanced_sommerfeld_coefficient_mJ_per_K2_per_mol_of_atoms": 0.67, "density_g_per_cm3": 17.17, "volume_Å3_per_atom": 16.86, "magnetic_order": "none", "formation_energy_with_spin_orbit_eV_per_atom": -0.087, "band_gap_with_spin_orbit_eV": 0.0, "states_at_fermi_level_with_spin_orbit_per_eV_per_atom": 0.3, "dimensions_of_bonding": 3, "is_polar": false, "nearest_neighbours_Å": {"Au–Au": 2.83, "Pd–Au": 2.85}, "neighbours": {"Pd": "12 Au (4 at 2.85, 2 at 2.86 and 6 at 2.90 Å) [anticuboctahedron]", "Au1": "8 Au (2 at 2.83, 2 at 2.87 and 4 at 2.90 Å) and 4 Pd (2 at 2.86 and 2 at 2.90 Å) [anticuboctahedron]", "Au2": "8 Au at 2.83 to 2.92 Å and 4 Pd (2 at 2.85 and 2 at 2.90 Å) [anticuboctahedron]"}, "lowest_mixture_of_other_formulas": [{"formula": "Pd3Au8", "space_group": "C2/m", "share_of_atoms": 0.786, "formation_energy_eV_per_atom": -0.099, "structure_is_from": "Alexandria"}, {"formula": "PdAu5", "space_group": "Cmmm", "share_of_atoms": 0.214, "formation_energy_eV_per_atom": -0.064, "structure_is_from": "Alexandria"}], "energy_above_that_mixture_meV_per_atom": 10}, "measured": ["Measured on PdAu3 (alloy, Fm-3m): formation enthalpy -32 kJ/mol (298 K, direct reaction calorimetry).", "Measured on PdAu3 (alloy, Fm-3m): formation enthalpy -32 kJ/mol, or -0.082 eV/atom (298 K, direct reaction calorimetry)."], "notes_on_the_results": {"notes": ["The crystal lies 13 meV per atom above another structure of this formula, one built by analogy with a form of PdCu₃, in space group P4/mmm. That structure has a formation energy of −0.094 eV per atom and 16.8 Å³ per atom, and is listed with 28 atoms in its primitive cell. On its own mesh of k-points, that structure's gap is zero in r²SCAN.", "No lower state came from starting with parallel spins."]}, "run_times": {"relaxation_and_ground_state": ["The learned potential PET-MAD, first guess at the structure, which DFT may not use (8 atoms): 7 s on 4 vCPUs (AMD EPYC).", "r²SCAN single point, 5 runs (8 atoms): from 8 s (240 k-points, light settings) to 34 s (240 k-points, spin-polarised, light settings) on 4 vCPUs (Intel Xeon), summing to 1.7 min.", "r²SCAN relaxation, 2 runs (8 atoms): 16 s (300 k-points, 6 steps) and 18 s (672 k-points, 5 steps) on 16 vCPUs (Intel Xeon).", "r²SCAN single point with band energies (8 atoms, 336 k-points, bands at 300 k-points): 13 s on 16 vCPUs (Intel Xeon).", "r²SCAN single point with density of states (8 atoms, 180 k-points, 1,440-point k-mesh for the density of states): 14 s on 16 vCPUs (Intel Xeon).", "r²SCAN+SOC single point with density of states (8 atoms, 180 k-points, 1,440-point k-mesh for the density of states): 44 s on 16 vCPUs (Intel Xeon).", "Together these used 35 vCPU-minutes."]}}